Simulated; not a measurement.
{"formula": "TaWIr6", "space_group": "P4/mmm", "property": "optical response and colour of a metal", "method": {"name": "r²SCAN", "program": "dft", "known_error": "In our tests on 21 metals, its reflectance near 633 nm missed the measured one by 4 percentage points in the median, but by 19 to 28 in copper, TiN and AuAl₂, and in an earlier test by 38 in VN."}, "notes": ["The spectrum is that of independent particles, without local fields or spin–orbit coupling. The free electrons' damping isn't calculated, but taken as 0.1 eV. The transitions between bands are smeared by 0.1 eV, and their lifetimes, which would smooth peaks and dips, are left out.", "A reflectance is a flat surface's at normal incidence, and the colour is that of its mirror reflection in daylight. They and ε are means over polarisations. The film is free-standing and has that mean ε, and the sunlight is AM1.5G. The sphere is far smaller than the wavelength, and a value for a range is a mean over photon energy.", "The lowest plasmon is taken as the first energy at which ε₁ rises through zero with an ε₂ under 2, or under 5 if that zero is sharp. The strongest peak of energy loss can lie far higher. Over 8 eV ε₁ often grazes zero, so the plasmon can be many eV wide, and another zero could have counted. Its energy hasn't been tested against measurement."], "structure": {"cell": {"a": 5.495, "c": 3.883}, "sites": [["Ta", "1a", 0, 0, 0], ["W", "1c", 0.5, 0.5, 0], ["Ir", "2f", 0, 0.5, 0], ["Ir", "4k", 0.2536, 0.2536, 0.5]], "relaxed_in": "r²SCAN", "starting_structure": "a calculated one from the Alexandria database"}, "values": {"unscreened_plasma_energy_of_free_electrons_eV": 5.53, "polarisation_of_plasmon_and_onset": "none, as they are those of the mean ε", "lowest_plasmon_eV": 14.35, "interband_onset_eV": null, "reflectance_percent": {"450 nm": 64, "550 nm": 62, "633 nm": 59, "650 nm": 59}, "permittivity_at_633_nm": {"ε1": 20, "ε2": 38}, "interband_ε2": {"0.5 eV": 9.5, "0.75 eV": 24, "1 eV": 30, "1.25 eV": 41, "1.5 eV": 37, "2 eV": 39, "3 eV": 34, "5 eV": 15}, "colour_CIELAB": {"L*": 83, "a*": -1, "b*": -2, "C*": 2}, "sunlight_absorbed_by_an_opaque_piece_percent": 39, "daylight_through_a_10_nm_film_percent": 9, "width_of_hyperbolic_range_eV": 0.0, "absorption_of_a_small_sphere_in_water_um2_per_um3": {"400 to 700 nm": 6.2, "700 to 1350 nm": 2.9}, "mean_interband_ε2_from_800_to_2500_nm": 29}, "ground_state": {"method": "r²SCAN", "program": "dft", "energy_above_hull_meV_per_atom": 31, "magnetic_order": "none"}, "notes_on_the_results": {"notes": ["The free electrons' plasma energy is 5.53 eV (5.5 across c and 5.6 along c). The mean ε₁ first rises through zero at 0.71 eV, but with an ε₂ of 28 that is too damped to count as a plasmon. The lowest zero that is sharp, or has little loss, is the plasmon at 14.35 eV.", "Up to 8 eV, the mean ε₂ of the transitions between bands has local peaks of 41 at 1.3 eV and 42 at 2.2 eV. It is already over 1 at 0.3 eV, the lowest energy that is looked at, so no onset is given. A clear window, in which it stays under 1 just above the plasmon, is looked for only where the plasmon lies under 5 eV.", "The absorption of a small sphere of it in water has no strong, clear peak between 0.5 and 5 eV, but rises to 33 μm² per μm³ by 5 eV. The sphere's plasmon needs ε₁ near −3.5 and a small ε₂.", "From 2.64 eV to 2.87 eV, ε₁ is negative for one polarisation and positive for another. But to count as hyperbolic it has to be larger in size than ε₂ in both, and no such range is 0.05 eV wide. Within that stretch it comes nearest at 2.69 eV, where ε is 1.8 + 39i across c and −2.0 + 41i along c.", "The remaining notes are on the crystal's structure and ground state.", "The crystal lies 31 meV per atom above another structure of this formula, one from OQMD in space group P-6m2."]}, "run_times": {"this_property": ["r²SCAN single point with independent-particle optics (8 atoms, 504 k-points, 252-point k-mesh for the optics, 144 bands, k·p interpolation between the k-points): 3.1 min on 4 vCPUs (Intel Xeon)."]}}